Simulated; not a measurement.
{"formula": "Ba2IrH5", "space_group": "I4mm", "property": "relaxed structure and formation energy", "method": {"name": "r²SCAN", "program": "dft", "known_error": "On compounds other than oxides and halides in our tests, it missed measured formation enthalpies by 0.06 eV per atom and volumes by 1.6% on average. Its competing phases and elements may have used any of our builds. Put on one zero, their energies agreed within 0.13 meV per atom in nine of ten, but about one magnetic run in fifty ended in another state."}, "notes": ["A learned potential took the relaxation's first steps, and DFT finished it. No distortion of lower symmetry was looked for, except any that an order of spins or orbitals brings, so the crystal may be unstable against one.", "The values with spin–orbit coupling rest on a further run, with no atom moved. All the others leave it out.", "The hull is built from a list of measured and predicted phases of these elements, in the same method. Most of those were relaxed by a learned potential and then loosely by DFT, which in a few left the potential's cell as it was.", "In our tests the cohesive energies of 22 transition metals missed by 0.4 eV per atom on average, and a compound carries its elements' errors in proportion.", "The formation energy leaves out zero-point energy, which matters with so much hydrogen.", "A label such as H1 counts that element's sites, in the structure's order.", "The formation energy is relative to bcc Ba, fcc Ir and H₂ molecules.", "Our list of phases has no other structure of this formula, so none was compared."], "caution": "Some of these results are doubtful; see the notes after them.", "structure": {"cell": {"a": 5.634, "c": 8.258}, "sites": [["Ba", "4b", 0, 0.5, 0], ["Ir", "2a", 0, 0, 0.2443], ["H", "2a", 0, 0, 0.0279], ["H", "8c", 0.2113, 0.2113, 0.2527]], "relaxed_in": "r²SCAN", "before_relaxation": {"source": "a calculated one, made by putting other elements into a structure from the Materials Project or the Crystallography Open Database and relaxing it with the learned potential PET-OMat", "space_group": "I4mm", "cell": {"a": 5.67, "c": 8.303}, "sites": [["Ba", "4b", 0, 0.5, 0], ["Ir", "2a", 0, 0, 0.2454], ["H", "2a", 0, 0, 0.032], ["H", "8c", 0.2119, 0.2119, 0.2549]]}}, "values": {"formation_energy_eV_per_atom": -0.669, "energy_above_hull_meV_per_atom": 1, "cohesive_energy_eV_per_atom": 3.53, "band_gap_eV": 0.46, "gap_is_direct": true, "least_direct_gap_eV": 0.46, "density_g_per_cm3": 5.98, "volume_Å3_per_atom": 16.38, "magnetic_order": "none", "formation_energy_with_spin_orbit_eV_per_atom": -0.668, "band_gap_with_spin_orbit_eV": 0.45, "least_direct_gap_with_spin_orbit_eV": 0.45, "dimensions_of_bonding": 3, "is_polar": true, "nearest_neighbours_Å": {"Ir–H": 1.69, "Ba–H": 2.83}, "neighbours": {"Ba": "10 H (2 at 2.83, 4 at 2.87 and 4 at 2.90 Å)", "Ir": "5 H (4 at 1.69 and 1 at 1.79 Å) [IrH₅ square pyramid]", "H1": "1 Ir at 1.79 Å and 4 Ba at 2.83 Å", "H2": "1 Ir at 1.69 Å and 4 Ba (2 at 2.87 and 2 at 2.90 Å)"}, "shortest_distances_of_other_pairs_Å": {"Ba–Ir": 3.46, "Ba–Ba": 3.98}, "lowest_mixture_of_other_formulas": [{"formula": "Ba2IrH6", "space_group": "Fm-3m", "share_of_atoms": 0.562, "formation_energy_eV_per_atom": -0.682, "structure_is_from": "OQMD"}, {"formula": "Ba2IrH4", "space_group": "I4/mmm", "share_of_atoms": 0.438, "formation_energy_eV_per_atom": -0.655, "structure_is_from": "Alexandria"}], "energy_above_that_mixture_meV_per_atom": 1}, "notes_on_the_results": {"notes": ["With a gap as narrow as this crystal's, r²SCAN can put the wrong valley lowest, as it does in Ge.", "Through its 10 H, Ba shares faces with 6 Ba and 2 Ir, edges with 2 Ir, and corners with 10 Ba. Through its 5 H, Ir shares faces with 4 Ba, and edges with 4 Ba.", "The relaxed crystal is itself among the listed phases, one from OQMD.", "No moments survive from a start with parallel spins.", "The band gap is direct, at the zone-boundary point k = (0.5, 0.5, 0.5). Here k is in the reciprocal axes of the conventional cell.", "In r²SCAN, a gap as narrow as this crystal's is often half the real one, or less."]}, "run_times": {"relaxation_and_ground_state": ["r²SCAN single point, 4 runs (8 atoms): from 6 s (75 k-points, spin-polarised) to 22 s (7×7×7 k-mesh) on 4 vCPUs (Intel Xeon), summing to 52 s.", "r²SCAN relaxation (8 atoms, 5×5×5 k-mesh, 6 steps): 24 s on 4 vCPUs (Intel Xeon).", "r²SCAN single point with band energies, 2 runs (8 atoms, 200 k-points): 5 s (bands at 12 k-points) and 11 s (bands at 108 k-points) on 4 vCPUs.", "r²SCAN+SOC single point with band energies (8 atoms, 5×5×5 k-mesh, bands at 10 k-points): 7 s on 4 vCPUs (Intel Xeon 6975P-C).", "Together these used 6.6 vCPU-minutes."]}}